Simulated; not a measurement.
{"formula": "Co3Sn2S2", "space_group": "R-3m", "property": "relaxed structure and ground state", "method": {"name": "LDA", "program": "dft", "in_general": "The crystal is relaxed with density functional theory in a plane-wave PAW code, using LDA, the local density approximation, with spin. DFT starts from a learned potential's guess (PET-MAD or PET-OMat) where that lies near the starting structure, and from the starting structure too where the guess goes far. A few collinear magnetic orders are tried wherever a moment survives, and the relaxation keeps the starting symmetry unless such an order lowers it. All this is at 0 K, for perfectly ordered crystals, without zero-point energy, spin–orbit coupling, a Hubbard U or long-range dispersion forces.", "caveats": ["The ground state's runs didn't search the filling of the open d or f shell, so a state of lower energy, perhaps with a gap, may have been missed.", "Its PAW files were made for PBE, and in tests two programs' LDA formation energies typically differed by 0.01 eV per atom, and by 0.02 in oxides."]}, "caution": "Some of these results are doubtful; see the notes after them.", "values": {"volume_Å3_per_atom": 14.56, "density_g_per_cm3": 7.79, "formation_energy_eV_per_atom": -0.493, "band_gap_eV": 0.0, "magnetic_order": "ferromagnetic", "net_spin_moment_μB_per_formula_unit": 0.79, "largest_atomic_spin_moment_μB": 0.26}, "structure": {"cell": {"a": 5.242, "c": 12.853}, "sites": [["Co", "9d", 0.5, 0, 0.5], ["Sn", "3a", 0, 0, 0], ["Sn", "3b", 0, 0, 0.5], ["S", "6c", 0, 0, 0.282]], "relaxed_in": "LDA", "starting_structure": "a measured one from the Crystallography Open Database", "before_relaxation": {"space_group": "R-3m", "cell": {"a": 5.357, "c": 13.127}, "sites": [["Co", "9d", 0.5, 0, 0.5], ["Sn", "3a", 0, 0, 0], ["Sn", "3b", 0, 0, 0.5], ["S", "6c", 0, 0, 0.283]]}}, "measured": ["Measured at an unlisted temperature: a = 5.357 Å and c = 13.127 Å (Solid State Sciences 11, 513, 2009; COD 1528948). The relaxed volume is 6.2% smaller. In the measured cell, the relaxed fractional coordinates put every atom within 0.02 Å of its measured place."], "notes_on_the_results": {"notes": ["Relaxed Co₃Sn₂S₂: space group R-3m, 7 atoms in the primitive cell, 14.56 Å³ per atom, 7.79 g/cm³", "Neighbours: Co has 2 S at 2.12 Å (180° apart), 4 Co at 2.62 Å and 4 Sn at 2.62 Å. Sn1 has 6 Co at 2.62 Å and 6 S at 3.10 Å [2 more S at 3.62 Å]. Sn2 has 6 Co at 2.62 Å and 2 S at 2.80 Å. S has 3 Co at 2.12 Å and 4 Sn (1 at 2.80 and 3 at 3.10 Å). The shortest Sn–Sn distance is 3.71 Å.", "Formation energy: −0.493 eV per atom, from ferromagnetic hcp Co (space group P6_3/mmc), white Sn (space group I4_1/amd; LDA puts this form 18 meV per atom lower than grey Sn) and orthorhombic S₈ (space group Fddd).", "Magnetism: undecided, since the lowest states are too close to rank with confidence. One has no moments, and the results here are for another, which is ferromagnetic, with a net moment of 0.79 μB per formula unit (μ₀M = 0.090 T). The moments within atomic spheres, whose radii are about 0.4 of each atom's shortest bond and so grow with it, are Co 0.26 μB. DFT often gives a metal weak moments that the real one lacks, so these may not be real.", "This is the lowest state found from eight collinear starts. On the structure relaxed from parallel spins, rougher runs with fewer k-points give the states these energies in meV per Co: parallel, 0; no moments, +3.6. With the full k-points, and relaxed only where that promised a gain, the best other state lies 2.6 meV per Co higher.", "Band gap (LDA): none, so it is a metal. The density of states at the Fermi level, averaged over about 0.1 eV, is 0.60 per eV per atom. Its spin polarisation is 2%, in favour of the majority spin. It isn't a half-metal: the minority spin has a gap of 0.26 eV, but the Fermi level lies 0.06 eV above it."]}, "run_times": {"this_calculation": ["LDA single point, 10 runs: from 8 s (7 atoms, 108 k-points, spin-polarised) to 30 s (7 atoms, 1,024 k-points, spin-polarised) on 4 vCPUs (Intel Xeon), summing to 2.8 min.", "LDA single point, 3 runs (14 atoms, spin-polarised, light settings): from 13 s (200 k-points) to 19 s (216 k-points) on 16 vCPUs (Intel Xeon), summing to 50 s.", "LDA relaxation (7 atoms, 7×7×7 k-mesh, spin-polarised, 5 steps): 19 s on 4 vCPUs (Intel Xeon).", "LDA single point with band energies (7 atoms, 1,024 k-points, bands at 209 k-points, spin-polarised): 35 s on 16 vCPUs (Intel Xeon).", "LDA single point with band energies, 2 runs (7 atoms, 1,024 k-points, spin-polarised): 26 s (bands at 59 k-points) and 32 s (bands at 19 k-points) on 4 vCPUs (Intel Xeon).", "Together these used 39 vCPU-minutes."]}}